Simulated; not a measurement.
{"step": "chd* → cyclo[CH2CHCHCHCHCH]* + H*", "covered_by": "tmm*, 3 in the cell, or 2.9 a nm²", "abbreviations": {"tmm": "trimethylenemethane, C4H6", "chd": "1,3-cyclohexadiene, C6H8"}, "face": "Ru(0001)", "about": "Part of a network of reactions for the thermal atomic layer deposition of Ru on itself. The slab was cut from the crystal at rev-vdW-DF2's lattice (a = 2.711, c = 4.276 Å), and is 6.4 Å thick, with its lowest 50% of atoms held. In rev-vdW-DF2's tests of this slab with Cl, CO and an adatom, a finer k-mesh than the energies' moved an energy of adsorption by up to 0.01 eV (0.5%), a wider cell (where the site was the same) by 0.01 eV (0.6%), and more held layers by 0.07 eV (3.3%), where the percentages are of those energies' mean size.", "method": "Plane-wave PAW DFT in our DFT code. rev-vdW-DF2 made the structures and vibrations, from starts that learned potentials proposed, and r²SCAN+rVV10, optB88-vdW and RPBE are single points on those structures. optB88-vdW is close kin to rev-vdW-DF2, so their agreement shows little. RPBE has no dispersion, so it binds large fragments too weakly, to the slab and to each other. A star marks what is adsorbed. Energies are electronic, with no zero-point energy unless they say so. PET-MAD ran with D3 dispersion. The slab is Ru64, with its lowest 32 atoms held, in a cell of 1.02 nm² by 25 Å, with a dipole correction. Its k-mesh is 2×2 shifted for structures and 3×3 shifted for energies, which are extrapolated from a Gaussian smearing of 0.2 eV. Each energy had a search for lower electronic states. rev-vdW-DF2's also tested for a magnet, and the other methods have spin only where it found one. In a bond or a structure the slab's atoms are marked (s) and the layer's (l), and z is from the slab's highest atom under the layer alone. Atoms count as bonded within 1.22 times the sum of their covalent radii plus 0.1 Å, and hollows of different stacking aren't told apart. Wavenumbers are with the slab held still, so by the reduced mass the stretch of a bond to one of its atoms is too low, by up to about half where that atom is much the lighter. The layer is held still too, so the stretch of a heavy atom's bond to one of its light atoms can be several times too low. The layer's copies are spectators, and whatever the equation names is added to them. Every structure has that same count, which stay whole on the slab but are arranged anew, and its energy is taken against the layer alone, as its own search arranged it, which needn't be the lowest way. What is added can squeeze the spectators into the rest of a small cell, which can cost more than on a wide face at this coverage. Only a metal atom that is added, bare or in a complex, may bond to spectators, and not if one of its ligands is their like. Any other bond to one counts as another species, and so as another step. Whether such a layer would form, or last at a process's temperature, isn't tested here. Each reactant and product is at its lowest found, in a cell of its own with the whole layer.", "the_layer_alone_in_rev-vdW-DF2": {"copies_by_their_bonds": {"C to 1 Ru (×3)": 2, "C to 1 Ru (×4)": 1}}, "search": "The learned potential PET-MAD began 18 scans and 40 guesses with the bonds half made, tried tops in 64 further arrangements of the spectators, and refined the lowest. DFT tried 3 of its lowest paths, and a lower one may exist. Moves between sites, of the spectators too, are taken to be faster than the step.", "known_errors": ["Against 15 barriers of small molecules on Ru, Rh, Ir and NiAl, derived from measurements (three are those of functionals that match molecular beams, one of them RPBE), the mean absolute error was 0.41 eV (46% of the mean size) in rev-vdW-DF2, 0.50 (55%) in r²SCAN+rVV10, 0.35 (39%) in optB88-vdW and 0.16 (18%) in RPBE. On average rev-vdW-DF2 put the 7 from the gas 0.56 eV (77%) too low, the 5 splittings on the surface 0.29 eV (31%) too low and the 3 recombinations 0.28 eV (22%) too high. In rev-vdW-DF2, 29 differences between them of over 0.2 eV (0.87 on average) were 58% off, and 86% had the right sign. So rev-vdW-DF2 missed our pass mark (0.2 eV and 25%, with differences under 50% off and 85% right in sign). RPBE met it. Trends between faces are barely tested. No measured case had a halogen, a precursor or a large ligand, or was on Mo or a silicide.", "That check is of clean faces. Among spectators only two values were checked, water's binding among O on Ru and CO's barrier to burning among O on Rh (with 0.44 of a layer, against the measured 0.5), and the mean absolute error was 0.18 eV (20% of the mean size) in rev-vdW-DF2, 0.33 (37%) in r²SCAN+rVV10, 0.18 (21%) in optB88-vdW and 0.27 (30%) in RPBE. These are too few for a pass.", "A lower arrangement may exist. A fragment that is no step's reactant has seldom had such a start.", "Of 161 random states and tops on covered faces, a search twice as long from another seed found one lower by over 0.1 eV for 29 (18%), by 1.12 eV at most, and only a higher one for 25. It found one for 1 of the 2 that had none.", "In 14 random cases with no spin in the narrower cells, VASP's r²SCAN+rVV10 gave the saddles' heights over their two ends within 0.008 eV of this program's on average (1.0% of their mean size), and 0.04 eV at worst."], "outcome": "The top is a saddle that was converged on DFT's forces, with a negative curvature along its mode. DFT relaxations from its two sides gave the structures before and after it. Those could stop at 0.05 eV/Å, so either may be a shelf and no true minimum.", "top_above_the_reactants_eV": {"covered": {"rev-vdW-DF2": 0.82, "r²SCAN+rVV10": 0.44, "optB88-vdW": 1.41, "RPBE": 3.34, "range": "2.90 eV, 193% of their mean size (0.97 eV without RPBE)"}, "clean": {"rev-vdW-DF2": 0.02, "r²SCAN+rVV10": 0.02, "optB88-vdW": 0.09, "RPBE": 0.1}}, "top_above_the_free_molecule_eV": {"covered": {"rev-vdW-DF2": 0.42, "r²SCAN+rVV10": -0.02, "optB88-vdW": 0.87, "RPBE": 3.55, "range": "3.57 eV, 294% of their mean size (0.89 eV without RPBE)", "signs": "too near zero to tell"}, "clean": {"rev-vdW-DF2": -2.46, "r²SCAN+rVV10": -2.87, "optB88-vdW": -2.2, "RPBE": -0.62}}, "rise_of_the_top_from_the_clean_face_eV": {"rev-vdW-DF2": 2.88, "r²SCAN+rVV10": 2.85, "optB88-vdW": 3.06, "RPBE": 4.17, "range": "1.32 eV, 41% of their mean size (0.21 eV without RPBE)", "signs": "agree"}, "rates": {"about": "By transition-state theory, at kT/h over the highest in free energy of the top and the two sides, with no tunnelling, diffusion or count of equivalent paths. Where two fragments meet, a constant is per site, and is to be multiplied by both coverages. The adsorbate's atoms vibrate harmonically on a rigid slab, with imaginary modes and those under 50 cm⁻¹ raised to that, which understates the entropy of what is loosely bound. They leave out the layer's own vibrations and the entropy of its arrangements. The products apart have no energy here, so no rise to them is counted.", "°C": [200, 300, 400], "forward": {"rev-vdW-DF2_zero_point_change_to_the_top_eV": -0.1, "rev-vdW-DF2_prefactor_over_the_top_at_300_°C_per_s": "4.4e+09", "log10_rate_constant_per_s": {"rev-vdW-DF2": [2.0, 3.3, 4.2], "r²SCAN+rVV10": [6.1, 6.7, 7.1], "optB88-vdW": [-4.3, -1.9, -0.2], "RPBE": [-24.9, -18.9, -14.7], "range": [31.0, 25.6, 21.8], "range_without_RPBE": [10.4, 8.6, 7.3]}}, "from_the_gas": {"about": "Of an ideal gas that is trapped at every collision, and then either leaves or takes this step, on 15 sites a nm². It assumes a free way to where the path begins, which may be a ready hole in the layer, so the real chance may be orders of magnitude lower.", "collisions_per_site_and_s_at_10_Pa": [9000.0, 8200.0, 7600.0], "log10_chance_per_collision_if_the_way_in_is_free": {"rev-vdW-DF2": [-10.3, -9.5, -9.0], "r²SCAN+rVV10": [-5.6, -5.6, -5.6], "optB88-vdW": [-15.0, -13.4, -12.3], "RPBE": [-43.7, -37.1, -32.4], "range": [38.1, 31.5, 26.8], "range_without_RPBE": [9.4, 7.8, 6.7]}}}, "in_rev-vdW-DF2": {"apart": {"chd*": "it lies clear of the slab", "H*": "H to 3 Ru"}, "along_the_path": {"before": {"eV_against_the_top_on_the_structures_mesh": -0.56, "parting_C7–H8_Å": 1.14, "bonded": "C to 1 Ru (×4); H to 1 Ru"}, "top": {"eV_against_the_top_on_the_structures_mesh": 0.0, "parting_C7–H8_Å": 1.5, "bonded": "C to 2 Ru; C to 1 Ru (×4); H to 1 Ru"}, "after": {"eV_against_the_top_on_the_structures_mesh": -0.75, "parting_C7–H8_Å": 2.27, "bonded": "C to 1 Ru (×5); H to 3 Ru"}}, "at_the_top": {"bonds_to_the_slab_Å": {"C1–Ru(s)": [2.46, 2.48], "C3–Ru(s)": [2.1], "C5–Ru(s)": [2.34], "C7–Ru(s)": [2.27], "H8–Ru(s)": [1.69], "C13–Ru(s)": [2.17]}, "own_bonds_Å": {"C1–C3": 1.43, "C3–C5": 1.44, "C5–C7": 1.44, "C7–C10": 1.51, "C1–C13": 1.44, "C10–C13": 1.51}, "bader_charge_e": -0.49, "bader_charges_e": {"C1": -0.16, "C3": -0.12, "C5": -0.14, "C7": -0.08, "C10": 0.06, "C13": -0.12}, "work_function_eV": {"the_layer_alone": 4.04, "with_it": 3.69}, "wavenumbers_cm-1": "847i 187 207 267 278 303 306 440 450 494 538 572 621 676 760 791 827 878 920 950 975 1001 1053 1093 1130 1153 1170 1259 1303 1339 1363 1395 1412 1438 1804 2831 2969 3017 3053 3076 3140 3226", "to_the_nearest_spectators_Å": ["H4–H(l) 1.64", "H9–H(l) 1.69", "H2–H(l) 1.73"], "structure_Å": "C1 0.00 0.00 1.91; H2 -1.00 0.42 2.09; C3 0.08 -1.43 2.00; H4 -0.72 -1.99 2.45; C5 1.38 -2.03 1.95; H6 1.42 -3.09 2.21; C7 2.53 -1.24 2.32; H8 3.46 -0.65 1.29; H9 3.29 -1.82 2.84; C10 2.19 0.06 2.99; H11 3.10 0.65 3.20; H12 1.76 -0.18 3.99; C13 1.16 0.81 2.18; H14 0.92 1.80 2.58; Ru(s) 1.27 0.92 0.02; Ru(s) -0.10 -1.47 -0.09; Ru(s) 2.62 -1.44 0.05; H(l) -0.92 -3.60 2.70; H(l) 4.24 -3.20 2.61; H(l) -2.04 -0.85 2.64"}}, "notes": ["chd* is bound differently on the clean face (C to 1 Ru (×3); C to 2 Ru; H to 1 Ru), so the two faces' values are of unlike states.", "In RPBE the reactant lies above the free molecule at this structure, so barriers and rates from that state mean little there."], "run_times": ["a search for a fragment's layers with the learned potential PET-MAD (124 atoms): 1,843 s on 16 vCPUs (AMD EPYC).", "anneals by molecular dynamics, and relaxations with a learned potential, and not DFT (94 atoms): 102 s on one shared H100.", "relaxations with a learned potential, and not DFT (94 atoms): 1 s on one shared H100.", "rev-vdW-DF2 relaxation of a slab in our DFT code, 4 runs (94 atoms): 94 to 155 s each on 16 vCPUs (AMD EPYC).", "rev-vdW-DF2 single point on a slab in our DFT code, with a search for lower electronic states, 3 runs (94 to 108 atoms): 31 to 877 s each on 16 vCPUs (AMD EPYC, Intel Xeon).", "a search for a fragment's poses with the learned potential PET-MAD (78 atoms): 195 s on 16 vCPUs (AMD EPYC).", "a search for a step's saddles with the learned potential PET-MAD, 2 runs (78 to 108 atoms): 578 to 3,170 s each on 16 vCPUs (AMD EPYC, Intel Xeon).", "a search for a fragment's poses among spectators with the learned potential PET-MAD (108 atoms): 552 s on 16 vCPUs (AMD EPYC).", "rev-vdW-DF2 search for a saddle and its ends in our DFT code, with the learned potential PET-MAD choosing the steps (108 atoms): 2,325 s on 16 vCPUs (Intel Xeon).", "r²SCAN+rVV10 single point on a slab in our DFT code, with a search for lower electronic states, 2 runs (94 to 108 atoms): 135 to 409 s each on 16 vCPUs (AMD EPYC, Intel Xeon).", "optB88-vdW single point on a slab in our DFT code, with a search for lower electronic states, 2 runs (94 to 108 atoms): 70 to 74 s each on 16 vCPUs (AMD EPYC).", "RPBE single point on a slab in our DFT code, with a search for lower electronic states, 2 runs (94 to 108 atoms): 39 to 53 s each on 16 vCPUs (AMD EPYC).", "rev-vdW-DF2 force constants of an adsorbate by finite differences in our DFT code, 3 runs (108 atoms): 485 to 1,056 s each on 16 vCPUs (AMD EPYC, Intel Xeon)."]}